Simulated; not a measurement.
{"formula": "Fr2AgIrF6", "space_group": "Fm-3m", "property": "Mössbauer parameters", "of": {"nucleus": "193Ir"}, "method": {"name": "r²SCAN", "program": "dft", "known_error": "In our tests its isomer shifts missed 7 measured ones by 0.12 mm/s on average, of a range of 2.5, but none was in an alloy."}, "notes": ["The parameters are for atoms at rest. They are calculated with harder PAW data than usual. Velocities are for the γ ray of 73 keV.", "The isomer shift is against Ir metal, from the density at the nucleus by a straight line that is fitted to the measured shifts of 7 sites. So few sites make the known error itself unsure, and five of them are complex ions, which we calculated in salts of our own choice.", "The values leave out spin–orbit coupling.", "The remaining notes are on the crystal's structure and ground state.", "Nearly all the compounds of Fr from which the hull is built are copies of like elements' compounds, so a missing competing phase is likelier than usual.", "r²SCAN puts Cu's and Ag's filled d levels too high, so such a compound's gap is typically 1 to 2 eV too narrow, and can close.", "With spin–orbit coupling a gap in r²SCAN is usually too narrow, so it needn't be nearer the real one than the gap without."], "values": {"sites": {"Ir": {"isomer_shift_mm_per_s": -3.18, "quadrupole_splitting_mm_per_s": 0}}}, "structure": {"cell": {"a": 8.99}, "sites": [["Fr", "8c", 0.25, 0.25, 0.25], ["Ag", "4a", 0, 0, 0], ["Ir", "4b", 0.5, 0.5, 0.5], ["F", "24e", 0.2738, 0, 0]], "relaxed_in": "r²SCAN", "starting_structure": "a guess, made by putting other elements into another crystal's structure, with its cell estimated from like compounds, by learned potentials and a fit to DFT's volumes"}, "ground_state": {"method": "r²SCAN", "program": "dft", "energy_above_hull_meV_per_atom": 42, "magnetic_order": "none"}, "notes_on_the_results": {"notes": ["By Löwdin's projections, Ir's d orbitals hold 7.18 electrons. These counts move charge from anions to cations, so they compare only between sites with like neighbours, and to about 0.03 electron."]}, "run_times": {"this_property": ["r²SCAN single point with electric field gradients (10 atoms, 6×6×6 k-mesh, 800 eV cutoff): 22 s on 4 vCPUs (Intel Xeon).", "r²SCAN single point (10 atoms, 6×6×6 k-mesh): 16 s on 4 vCPUs (Intel Xeon).", "Together these used 2.5 vCPU-minutes."]}}